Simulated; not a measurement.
{"formula": "C", "crystal": "diamond", "space_group": "Fd-3m", "property": "how much a point defect lowers the lattice thermal conductivity", "of": {"defect": "S on C's site", "site": "8a (0.125, 0.125, 0.125)", "charge": 1, "unpaired_electrons": 1, "guest's_distance_from_that_site_in_r²SCAN_Å": 0.15, "masses_amu": {"S": 32.1, "C": 12.0}, "1e20_per_cm3_as_percent_of_the_atoms": 0.056}, "series": ["Defects on C's site in diamond, at a charge of +1, as scatterers of heat", "S on C's site in diamond, at each charge, as a scatterer of heat", "S on C's site in different crystals, at a charge of +1, as a scatterer of heat"], "method": {"programs": "VASP 6.6.1 for the forces, phono3py 4.13 for three-phonon scattering and the Boltzmann equation, FourPhonon 1.3 for four-phonon scattering, and our own scripts for the sum over the three lowest branches, isotope scattering (by Tamura's formula), relaxations, force constants and T-matrix", "steps": ["The defect's spin and starting structure were taken from a separate search of ours in VASP, among several structures. By that search's energies in r²SCAN, set against HSE06's band edges, this is its stable charge for Fermi levels from 2.55 to 3.73 eV above the valence-band top, in a gap of 5.3 eV.", "It was relaxed in r²SCAN in supercells of 64 and 216 sites, and from r²SCAN's structure in HSE06 and in PBEsol in 64, each at that method's own lattice constants, in a uniform background charge, with its spin held. Since one k-point can distort a defect in the small supercell, r²SCAN relaxed it there with 4 symmetric ones, and the force that one alone then leaves was taken out of the other two methods' relaxations. Its distances and stretching constants are given for the large supercell in r²SCAN, and for the small one in the other two. ", "In each of those, force constants were calculated for the guest and its first neighbours, and for any far-moved or spin-bearing atoms and their neighbours, by moves of ±0.02 Å, with symmetry used for equivalent atoms. In r²SCAN's small supercell that was done for the nearest 17 atoms, out to about the second neighbours, and every method takes the outer ones' part from there. HSE06 and PBEsol take the change from the small supercell to the large one from r²SCAN. Further out, to about 7 Å, the change in the force constants comes from the defect's strain and the pure crystal's third-order constants.", "Each phonon's rate of scattering is the T-matrix's, which holds to all orders for one defect in an endless crystal (after Mingo and others, 2010). It's averaged over the defect's orientations, multiplied by the concentration, and added to the phonon's other rates. A rate that is given for a frequency is a weighted mean over the phonons within about 12% of it, each scaled to it as the fourth power (or within about 20% and as the square, for the pure crystal's). So near a sharp resonance it can be far from the rate at that very frequency. Mass and bonds interfere, so their separate parts don't add up to the whole. A resonance here is a frequency at which one scattering channel's phase shift rises through an odd multiple of π/2, where that channel scatters as strongly as it can. It may be sharp or very broad, and is counted only if the shift goes on by at least 0.1π before it falls back. The shifts are found with the crystal's spectrum smoothed over about 0.2% of its highest frequency, so a resonance that needs a sharper feature of that spectrum, such as a flat band's edge, isn't counted. In 200 tests on coarser grids of frequencies and wavevectors, 96% gave the same result within 3%. In the others the lowest resonance moved by up to 60%, or was found on only one grid.", "The pure crystal was relaxed in each method, at 0 K and with no thermal expansion. HSE06's was relaxed in r²SCAN with the hybrid's change in the forces and stress added, as found in a supercell of 64 atoms.", "Its harmonic force constants come from moving each atom by ±0.02 Å, in r²SCAN in a supercell of 216 atoms. HSE06's and PBEsol's are those, plus the method's own difference from r²SCAN in 64 atoms. Each supercell has one k-point, away from Γ, and a cutoff of 420 eV.", "Its third- and fourth-order constants were fitted to the forces in small, randomly shaken supercells, in r²SCAN and in PBEsol. HSE06 has no fit of its own. It takes r²SCAN's, with the third order multiplied by 1.06, the ratio of the two methods' cubic forces in one shaken supercell.", "The conductivity is the lattice's alone, with three-phonon, four-phonon and natural isotope scattering, and is a mean over directions unless one is named. Relaxation times were summed over a mesh of 29,791 wavevectors, except in the three lowest branches, which our own script summed over 6,000 distinct ones that crowd towards Γ. There the three- and four-phonon rates are interpolated, with the three-phonon ones near Γ calculated on meshes two and four times as fine. For longer waves than were calculated, both are taken to fall as the square of the frequency. What the full solution of the Boltzmann equation adds to the relaxation times' result was taken from a mesh of 9,261 wavevectors, and the tunnelling between branches was added."], "known_error": "This method missed our pass mark against measurements at 300 K. For 11 impurities that give few free carriers, r²SCAN's added thermal resistivity is typically off by a factor of 1.6, either way, where the mark was 1.5. The worst three are off by 2.5 to 3, and the conductivity itself typically by 22%. Of 21 pairs of their samples that differ clearly, 15 are in the right order. A twelfth impurity gave no result. It's much worse for dopants that give free carriers. For five in Si, 3C-SiC and GaN, the measured added resistivity is typically four times r²SCAN's, and can be far more, probably because the carriers' own scattering is left out. So these values aren't those of a crystal with that many free carriers. The change in the force constants is cut off beyond the nearest atoms, in every method alike. Against r²SCAN's own forces for a frozen sound wave, on ten dopants, that put the bonds' part of the scattering off by about 10% in the middle of the acoustic band, and by a typical factor of 1.5 (2.7 at worst) at the lowest frequencies tested, either way. Against published calculations of 12 defects, r²SCAN's added resistivity is within 40% for nine. For three shallow dopants it's about two to four times smaller than theirs, which we haven't explained."}, "results": {"r²SCAN": {"mean_conductivity_at_300_K_without_free_carriers_W_per_m_K": {"pure": 2250, "1e17 per cm³": 2230, "1e18 per cm³": 2060, "1e19 per cm³": 1380, "1e20 per cm³": 551, "1e21 per cm³": 190}, "defects_per_cm3_that_lower_it_by": {"a tenth": 1.2e+18, "half": 1.8e+19}, "with_1e20_defects_per_cm3": {"fall_at_300_K_percent": 76, "added_thermal_resistivity_at_300_K_m_K_per_kW": 1.4, "conductivity_at_300_K_with_part_of_the_scattering_W_per_m_K": {"the change of mass alone": 869, "the change of the bonds alone": 658}, "other_conductivities_W_per_m_K": {"at 200 K": {"pure": 4770, "with_defects": 1050}, "at 400 K": {"pure": 1540, "with_defects": 449}, "at 600 K": {"pure": 964, "with_defects": 382}, "with boundaries that limit free paths to 20 nm, at 300 K": {"pure": 77.9, "with_defects": 59.1}, "with boundaries that limit free paths to 100 nm, at 300 K": {"pure": 314, "with_defects": 147}, "with boundaries that limit free paths to 1000 nm, at 300 K": {"pure": 1220, "with_defects": 285}}, "below_which_half_of_the_heat_is_carried_by_relaxation_times_at_300_K": {"frequency_THz": {"pure": 14}, "free_path_nm": {"pure": 500}}, "mean_scattering_rates_of_phonons_at_300_K_per_ns": {"4 THz": {"by_the_defects": 0.87, "by_their_mass_alone": 0.13, "by_their_bonds_alone": 0.73, "in_the_pure_crystal": 4.3}, "6 THz": {"by_the_defects": 5.3, "by_their_mass_alone": 0.8, "by_their_bonds_alone": 4.3, "in_the_pure_crystal": 8.7}, "8 THz": {"by_the_defects": 23, "by_their_mass_alone": 3.3, "by_their_bonds_alone": 18, "in_the_pure_crystal": 13}, "12 THz": {"by_the_defects": 280, "by_their_mass_alone": 47, "by_their_bonds_alone": 170, "in_the_pure_crystal": 19}, "16 THz": {"by_the_defects": 240, "by_their_mass_alone": 130, "by_their_bonds_alone": 150, "in_the_pure_crystal": 21}, "24 THz": {"by_the_defects": 120, "by_their_mass_alone": 64, "by_their_bonds_alone": 76, "in_the_pure_crystal": 40}}}, "lowest_resonance": {"frequency_THz": 12}, "the_guest's_neighbours": [{"to": "3 C", "distance_Å": 1.68, "stretching_constant_eV_per_Å2": 18.2}, {"to": "1 C", "distance_Å": 1.82, "stretching_constant_eV_per_Å2": 10.1}], "C's_neighbours_in_the_pure_crystal": [{"to": "4 C", "distance_Å": 1.54, "stretching_constant_eV_per_Å2": 13.8}], "principal_stiffnesses_against_moving_that_atom_alone_eV_per_Å2": {"S": [36.4, 50.4, 50.4], "C in the pure crystal": [46.2, 46.2, 46.2]}}, "HSE06": {"mean_conductivity_at_300_K_without_free_carriers_W_per_m_K": {"pure": 2510, "1e17 per cm³": 2490, "1e18 per cm³": 2290, "1e19 per cm³": 1520, "1e20 per cm³": 612, "1e21 per cm³": 208}, "defects_per_cm3_that_lower_it_by": {"a tenth": 1.2e+18, "half": 1.8e+19}, "with_1e20_defects_per_cm3": {"fall_at_300_K_percent": 76, "added_thermal_resistivity_at_300_K_m_K_per_kW": 1.2, "conductivity_at_300_K_with_part_of_the_scattering_W_per_m_K": {"the change of mass alone": 984, "the change of the bonds alone": 729}, "other_conductivities_W_per_m_K": {"at 200 K": {"pure": 5440, "with_defects": 1150}, "at 400 K": {"pure": 1700, "with_defects": 494}, "at 600 K": {"pure": 1060, "with_defects": 420}, "with boundaries that limit free paths to 20 nm, at 300 K": {"pure": 79.3, "with_defects": 60.4}, "with boundaries that limit free paths to 100 nm, at 300 K": {"pure": 323, "with_defects": 152}, "with boundaries that limit free paths to 1000 nm, at 300 K": {"pure": 1300, "with_defects": 300}}, "below_which_half_of_the_heat_is_carried_by_relaxation_times_at_300_K": {"frequency_THz": {"pure": 14}, "free_path_nm": {"pure": 580}}, "mean_scattering_rates_of_phonons_at_300_K_per_ns": {"4 THz": {"by_the_defects": 0.88, "by_their_mass_alone": 0.12, "by_their_bonds_alone": 0.75, "in_the_pure_crystal": 3.3}, "6 THz": {"by_the_defects": 5.3, "by_their_mass_alone": 0.75, "by_their_bonds_alone": 4.4, "in_the_pure_crystal": 6.9}, "8 THz": {"by_the_defects": 23, "by_their_mass_alone": 3.1, "by_their_bonds_alone": 18, "in_the_pure_crystal": 11}, "12 THz": {"by_the_defects": 300, "by_their_mass_alone": 42, "by_their_bonds_alone": 170, "in_the_pure_crystal": 17}, "16 THz": {"by_the_defects": 240, "by_their_mass_alone": 130, "by_their_bonds_alone": 160, "in_the_pure_crystal": 19}, "24 THz": {"by_the_defects": 120, "by_their_mass_alone": 63, "by_their_bonds_alone": 78, "in_the_pure_crystal": 38}}}, "lowest_resonance": {"frequency_THz": 12}, "the_guest's_neighbours": [{"to": "3 C", "distance_Å": 1.67, "stretching_constant_eV_per_Å2": 20.4}, {"to": "1 C", "distance_Å": 1.79, "stretching_constant_eV_per_Å2": 11.8}], "C's_neighbours_in_the_pure_crystal": [{"to": "4 C", "distance_Å": 1.53, "stretching_constant_eV_per_Å2": 15.6}], "principal_stiffnesses_against_moving_that_atom_alone_eV_per_Å2": {"S": [37.4, 52.7, 52.7], "C in the pure crystal": [48.9, 48.9, 48.9]}}, "PBEsol": {"mean_conductivity_at_300_K_without_free_carriers_W_per_m_K": {"pure": 2220, "1e17 per cm³": 2200, "1e18 per cm³": 2020, "1e19 per cm³": 1310, "1e20 per cm³": 494, "1e21 per cm³": 160}, "defects_per_cm3_that_lower_it_by": {"a tenth": 1.1e+18, "half": 1.6e+19}, "with_1e20_defects_per_cm3": {"fall_at_300_K_percent": 78, "added_thermal_resistivity_at_300_K_m_K_per_kW": 1.6, "conductivity_at_300_K_with_part_of_the_scattering_W_per_m_K": {"the change of mass alone": 883, "the change of the bonds alone": 588}, "other_conductivities_W_per_m_K": {"at 200 K": {"pure": 4770, "with_defects": 892}, "at 400 K": {"pure": 1510, "with_defects": 416}, "at 600 K": {"pure": 934, "with_defects": 361}, "with boundaries that limit free paths to 20 nm, at 300 K": {"pure": 79.5, "with_defects": 59.5}, "with boundaries that limit free paths to 100 nm, at 300 K": {"pure": 319, "with_defects": 143}, "with boundaries that limit free paths to 1000 nm, at 300 K": {"pure": 1210, "with_defects": 261}}, "below_which_half_of_the_heat_is_carried_by_relaxation_times_at_300_K": {"frequency_THz": {"pure": 14}, "free_path_nm": {"pure": 490}}, "mean_scattering_rates_of_phonons_at_300_K_per_ns": {"4 THz": {"by_the_defects": 1.4, "by_their_mass_alone": 0.14, "by_their_bonds_alone": 1.3, "in_the_pure_crystal": 4.1}, "6 THz": {"by_the_defects": 9.7, "by_their_mass_alone": 0.85, "by_their_bonds_alone": 8.2, "in_the_pure_crystal": 8.2}, "8 THz": {"by_the_defects": 62, "by_their_mass_alone": 3.6, "by_their_bonds_alone": 41, "in_the_pure_crystal": 13}, "12 THz": {"by_the_defects": 290, "by_their_mass_alone": 54, "by_their_bonds_alone": 260, "in_the_pure_crystal": 19}, "16 THz": {"by_the_defects": 220, "by_their_mass_alone": 120, "by_their_bonds_alone": 140, "in_the_pure_crystal": 22}, "24 THz": {"by_the_defects": 120, "by_their_mass_alone": 63, "by_their_bonds_alone": 77, "in_the_pure_crystal": 42}}}, "lowest_resonance": {"frequency_THz": 9.8}, "the_guest's_neighbours": [{"to": "3 C", "distance_Å": 1.68, "stretching_constant_eV_per_Å2": 18.3}, {"to": "1 C", "distance_Å": 1.81, "stretching_constant_eV_per_Å2": 10.6}], "C's_neighbours_in_the_pure_crystal": [{"to": "4 C", "distance_Å": 1.54, "stretching_constant_eV_per_Å2": 14.2}], "principal_stiffnesses_against_moving_that_atom_alone_eV_per_Å2": {"S": [33.6, 46.9, 46.9], "C in the pure crystal": [45.1, 45.1, 45.1]}}}, "agreement": "At 300 K, 1e20 of these defects per cm³ lower the mean conductivity by 76% in r²SCAN, 76% in HSE06 and 78% in PBEsol. So the methods roughly agree on the added resistivity, whose largest value is 1.27 times the smallest. Beside that of the C that it replaces, the guest's mean stiffness is 1% lower in r²SCAN, 3% lower in HSE06 and 6% lower in PBEsol. In every method the change of the bonds alone scatters more than that of mass. The lowest resonance is at 12 THz in r²SCAN, 12 THz in HSE06 and 9.8 THz in PBEsol.", "structure": {"host": {"cell_in_Å": {"r²SCAN": {"a": 3.561}, "HSE06": {"a": 3.543}, "PBEsol": {"a": 3.555}}, "sites_in_r²SCAN": [["C", "8a", 0.125, 0.125, 0.125]], "origin_choice": 2, "starting_structure": "a measured one from the Crystallography Open Database"}, "the_guest's_place_in_r²SCAN_as_fractions_of_the_cell": [0.101, 0.149, 0.1], "nearby_atoms_in_r²SCAN_in_Å_from_the_guest_with_x_along_a_and_y_in_the_plane_of_a_and_b": [["S", 0.0, 0.0, 0.0], ["C", 1.11, 0.9, -0.89], ["C", -0.9, 0.9, 1.1], ["C", -0.9, -1.11, -0.89], ["C", 1.05, -1.05, 1.05], ["C", 0.1, 1.73, -1.72], ["C", -1.73, -0.1, -1.72], ["C", -1.73, 1.73, 0.1], ["C", 0.09, -1.91, -1.72], ["C", 1.91, -0.09, -1.72], ["C", 0.09, 1.72, 1.91], ["C", -1.73, -1.91, 0.09], ["C", -1.72, -0.09, 1.91], ["C", 1.91, 1.73, 0.09], ["C", 0.09, -1.89, 1.89], ["C", 1.89, -1.89, 0.09], ["C", 1.89, -0.09, 1.89]]}, "notes": {"on all the methods": ["These values are for this defect alone, spread at random, with no clusters or precipitates. The higher concentrations may be far more than the crystal can dissolve.", "A charged defect comes with free carriers or with other defects that balance its charge, and their own scattering is left out, as is any heat that carriers conduct. For a shallow dopant, the free carriers can scatter more than the dopant does.", "Scattering by the defect's spin, or by its hopping between equivalent distortions, is left out.", "Spin–orbit coupling is left out.", "In r²SCAN, the added resistivity at 1e20 per cm³ changes by 1% without the finest mesh of wavevectors, by relaxation times, and by 2.5% if the second neighbours' own force constants come from the strain alone.", "In the small supercell, one k-point leaves a force of up to 0.30 eV/Å in r²SCAN on the structure that was relaxed with several. So the defect feels its periodic images strongly there, and the other methods' differences from r²SCAN are less sure.", "The pure crystal's own force constants and scattering rates were calculated once beforehand, in 65 core-hours, which the runs below leave out.", "VASP prints its BRMIX warning once in a charged cell's first, rough run, since that starts from neutral atoms' density. That one is harmless."], "on HSE06": ["Force constants that should be equal differ from their mean by up to 1.94 eV/Å², or 4% of a host atom's stiffness, so they are rough."], "on PBEsol": ["Force constants that should be equal differ from their mean by up to 2.05 eV/Å², or 4.6% of a host atom's stiffness, so they are rough."]}, "run_times": ["r²SCAN relaxation in VASP, 3 runs (64 to 216 atoms): 92 to 917 s each on 32 vCPUs (AMD EPYC, Intel Xeon).", "r²SCAN relaxation in VASP (64 atoms): 65 s on 16 vCPUs (AMD EPYC).", "r²SCAN force constants in VASP, 2 runs (64 atoms): 1,113 to 1,911 s each on 16 vCPUs (Intel Xeon).", "the change in the force constants, and the supercell's stability, 7 runs: 1 to 2 s each on 4 vCPUs (AMD EPYC, Intel Xeon).", "r²SCAN force constants in VASP, 4 runs (216 atoms): 760 to 1,479 s each on 32 vCPUs (AMD EPYC, Intel Xeon).", "the T-matrix, and the Boltzmann equation in phono3py, 3 runs: 295 to 339 s each on 16 vCPUs (Intel Xeon).", "the scattering's phase shifts, for any resonances, 3 runs: 71 to 90 s each on 16 vCPUs (AMD EPYC, Intel Xeon).", "HSE06 relaxation in VASP (64 atoms): 273 s on 16 vCPUs (AMD EPYC).", "HSE06 single point, with the orbitals' phases, in VASP (64 atoms): 119 s on 16 vCPUs (Intel Xeon).", "HSE06 force constants in VASP, 2 runs (64 atoms): 1,627 to 3,140 s each on 16 vCPUs (AMD EPYC, Intel Xeon).", "PBEsol relaxation in VASP (64 atoms): 94 s on 16 vCPUs (Intel Xeon).", "PBEsol force constants in VASP, 2 runs (64 atoms): 403 to 428 s each on 16 vCPUs (AMD EPYC, Intel Xeon)."]}